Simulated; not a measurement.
{"formula": "Zr2CoSi", "space_group": "P2_1/m", "property": "altermagnetism and spin splitting", "method": {"name": "r²SCAN", "program": "dft", "known_error": "Its classing of a given order agreed with a second analysis for all 137 antiferromagnets in our tests, so it is as sure as the calculated order and structure."}, "notes": ["The remaining notes are on the crystal's structure and ground state.", "r²SCAN puts the magnetic metals Cr, Fe and Co too low in energy beside many of their compounds, so one that has been made can seem unstable, most of all where that element is among its competing phases.", "r²SCAN can give a metal moments that are too large, or that the real one lacks, and can choose the wrong order."], "structure": {"cell": {"a": 5.39, "b": 3.729, "c": 7.397, "beta": 110.65}, "sites": [["Zr", "2e", 0.211, 0.25, 0.4405], ["Zr", "2e", 0.2165, 0.25, 0.9132], ["Co", "2e", 0.6458, 0.25, 0.2884], ["Si", "2e", 0.6529, 0.25, 0.7892]], "relaxed_in": "r²SCAN", "starting_structure": "a calculated one from the Alexandria database"}, "values": {"is_altermagnet": false, "largest_spin_moment_within_a_sphere_μB": 0.84}, "ground_state": {"method": "r²SCAN", "program": "dft", "energy_above_hull_meV_per_atom": 86, "magnetic_order": "antiferromagnetic"}, "notes_on_the_results": {"notes": ["In the calculated order, spins are opposed in all of the Co–Co pairs at 3.73 Å and in half at 4.38 Å. The real crystal's pattern can be another.", "It isn't an altermagnet, since a translation takes one spin's atoms to the other's, which makes the two spins' bands the same at every k-point. None of the orders that were searched is one.", "The remaining notes are on the crystal's structure and ground state.", "Another structure of this formula, one from OQMD in space group Pmc2_1, lies 16 meV per atom below the crystal."]}}